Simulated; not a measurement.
{"formula": "Na2S2O5", "space_group": "P2_1/c", "property": "relaxed structure and formation energy", "method": {"name": "r²SCAN", "program": "dft", "known_error": "On oxides and halides in our tests, it missed measured formation enthalpies by 0.07 eV per atom and volumes by 1% on average. Its competing phases and elements may have used any of our builds. Put on one zero, their energies agreed within 0.13 meV per atom in nine of ten, but about one magnetic run in fifty ended in another state."}, "notes": ["A learned potential took the relaxation's first steps, and DFT finished it. No distortion of lower symmetry was looked for, except any that an order of spins or orbitals brings, so the crystal may be unstable against one.", "The hull is built from a list of measured and predicted phases of these elements, in the same method. Most of those were relaxed by a learned potential and then loosely by DFT, which in a few left the potential's cell as it was.", "A label such as Na1 counts that element's sites, in the structure's order.", "The formation energy is relative to bcc Na, orthorhombic S₈ and O₂ molecules.", "Our list of phases has no other structure of this formula, so none was compared.", "The gap in r²SCAN is typically 20 to 30% too narrow, by our tests."], "structure": {"cell": {"a": 9.131, "b": 5.44, "c": 22.741, "beta": 108.5}, "sites": [["Na", "4e", 0.0784, 0.2183, 0.0687], ["Na", "4e", 0.1566, 0.2317, 0.7331], ["Na", "4e", 0.3428, 0.8239, 0.0159], ["Na", "4e", 0.4163, 0.7363, 0.6855], ["S", "4e", 0.025, 0.7256, 0.1505], ["S", "4e", 0.1797, 0.1957, 0.4378], ["S", "4e", 0.3248, 0.738, 0.8111], ["S", "4e", 0.4664, 0.2228, 0.6022], ["O", "4e", 0.0206, 0.1358, 0.2968], ["O", "4e", 0.0651, 0.5118, 0.6551], ["O", "4e", 0.1328, 0.1079, 0.9749], ["O", "4e", 0.1483, 0.5698, 0.141], ["O", "4e", 0.1491, 0.553, 0.9592], ["O", "4e", 0.3484, 0.1166, 0.1143], ["O", "4e", 0.3578, 0.5213, 0.2857], ["O", "4e", 0.3646, 0.5313, 0.775], ["O", "4e", 0.4207, 0.5371, 0.0947], ["O", "4e", 0.4875, 0.6816, 0.4499]], "relaxed_in": "r²SCAN", "before_relaxation": {"source": "a measured one from the Crystallography Open Database", "space_group": "P2_1/c", "cell": {"a": 9.06, "b": 5.447, "c": 22.6, "beta": 108.22}, "sites": [["Na", "4e", 0.0779, 0.2263, 0.0678], ["Na", "4e", 0.1558, 0.232, 0.7333], ["Na", "4e", 0.343, 0.8169, 0.0156], ["Na", "4e", 0.4181, 0.7342, 0.6853], ["S", "4e", 0.0225, 0.7338, 0.1487], ["S", "4e", 0.1801, 0.2039, 0.4369], ["S", "4e", 0.3237, 0.7374, 0.8124], ["S", "4e", 0.4693, 0.2227, 0.6034], ["O", "4e", 0.0222, 0.1356, 0.299], ["O", "4e", 0.0571, 0.5042, 0.6547], ["O", "4e", 0.1342, 0.1027, 0.9749], ["O", "4e", 0.1477, 0.5871, 0.1382], ["O", "4e", 0.1511, 0.5447, 0.9585], ["O", "4e", 0.3491, 0.1263, 0.117], ["O", "4e", 0.3534, 0.52, 0.2875], ["O", "4e", 0.3644, 0.5364, 0.7751], ["O", "4e", 0.4277, 0.5373, 0.0947], ["O", "4e", 0.4854, 0.673, 0.4476]]}}, "values": {"formation_energy_eV_per_atom": -1.636, "energy_above_hull_meV_per_atom": 97, "cohesive_energy_eV_per_atom": 4.11, "band_gap_eV": 3.91, "gap_is_direct": true, "least_direct_gap_eV": 3.91, "density_g_per_cm3": 2.36, "volume_Å3_per_atom": 14.88, "magnetic_order": "none", "dimensions_of_bonding": 3, "is_polar": false, "nearest_neighbours_Å": {"S–O": 1.47, "Na–O": 2.29}, "neighbours": {"Na1, Na2 and Na3": "6 O at 2.29 to 2.73 Å", "Na4": "7 O at 2.41 to 2.83 Å [1 more O at 3.29 Å]", "S1 and S4": "3 O at 1.47 to 1.48 Å and 1 S at 2.27 Å", "S2 and S3": "2 O at 1.49 to 1.51 Å (109 to 110° apart) and 1 S at 2.27 Å", "O1, O2, O5, O9 and O10": "1 S at 1.47 to 1.49 Å and 2 Na at 2.29 to 2.53 Å", "O3, O4, O6 and O8": "1 S at 1.48 to 1.51 Å and 3 Na at 2.41 to 2.73 Å", "O7": "1 S at 1.50 Å and 3 Na (1 at 2.30, 1 at 2.41 and 1 at 2.83 Å)"}, "shortest_distances_of_other_pairs_Å": {"Na–Na": 3.59}, "lowest_mixture_of_other_formulas": [{"formula": "Na2SO4", "space_group": "Fddd", "share_of_atoms": 0.518, "formation_energy_eV_per_atom": -1.969, "structure_is_from": "the Materials Project"}, {"formula": "Na2S2O7", "space_group": "P-1", "share_of_atoms": 0.407, "formation_energy_eV_per_atom": -1.748, "structure_is_from": "the Materials Project"}, {"formula": "S", "share_of_atoms": 0.074}], "energy_above_that_mixture_meV_per_atom": 97}, "measured": ["Measured at 153 K: a = 9.060 Å, b = 5.447 Å, c = 22.600 Å and β = 108.22° (Carter et al., Acta Crystallographica B, 2004; COD 2102306). The relaxed volume is 1.1% larger. In the measured cell, the relaxed fractional coordinates put every atom within 0.12 Å of its measured place.", "Measured: formation enthalpy -1478 kJ/mol.", "Measured: formation enthalpy -1460.7 kJ/mol (298 K).", "Measured: volume 14.71 Å³/atom (153 K, diffraction)."], "notes_on_the_results": {"notes": ["Through its 6 to 7 O, each Na shares edges with 3 to 5 Na and 0 to 1 S, and corners with 0 to 3 Na and 4 to 6 S. Through their 3 O, S1 and S4 each share an edge with 1 Na, and corners with 5 Na. Through its 2 O, S2 shares corners with 5 Na. Through its 2 O, S3 shares an edge with 1 Na, and corners with 4 Na.", "The relaxed crystal is itself among the listed phases, one from the Materials Project, and the Materials Project or the COD lists a sample in its space group.", "No moments survive from a start with parallel spins.", "The band gap is direct, at Γ. The valence bands are as high at a point near k = (0.29, 0.26, −0.12), to within 0.01 eV. Here k is in the reciprocal axes of the conventional cell."]}, "run_times": {"relaxation_and_ground_state": ["The learned potential PET-MAD, first guess at the structure, which DFT may not use (72 atoms): 22 s on 4 vCPUs (AMD EPYC).", "r²SCAN single point, 2 runs (72 atoms): 32 s (15 k-points, spin-polarised) and 49 s (40 k-points) on 16 vCPUs (Intel Xeon).", "r²SCAN relaxation (72 atoms, 15 k-points, 8 steps): 36 s on 16 vCPUs (Intel Xeon).", "r²SCAN single point with band energies, 2 runs (72 atoms, 15 k-points): 70 s (bands at 29 k-points) and 78 s (bands at 45 k-points) on 16 vCPUs (Intel Xeon).", "Together these used 72 vCPU-minutes."]}}